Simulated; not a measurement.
{"formula": "TiMoIr6", "space_group": "P-6m2", "property": "relaxed structure and formation energy", "method": {"name": "r²SCAN", "program": "dft", "known_error": "On alloys and other crystals with few anions or none in our tests, it missed measured formation enthalpies by 0.05 eV per atom and volumes by 1.5% on average. Its competing phases and elements may have used any of our builds. Put on one zero, their energies agreed within 0.13 meV per atom in nine of ten, but about one magnetic run in fifty ended in another state."}, "notes": ["A learned potential took the relaxation's first steps, and DFT finished it. No distortion of lower symmetry was looked for, except any that an order of spins or orbitals brings, so the crystal may be unstable against one.", "The values with spin–orbit coupling rest on a further run, with no atom moved. All the others leave it out.", "The hull is built from a list of measured and predicted phases of these elements, in the same method. Most of those were relaxed by a learned potential and then loosely by DFT, which in a few left the potential's cell as it was.", "In our tests the cohesive energies of 22 transition metals missed by 0.4 eV per atom on average, and a compound carries its elements' errors in proportion.", "The states at the Fermi level are averaged over about 0.1 eV.", "A label such as Ir1 counts that element's sites, in the structure's order.", "The formation energy is relative to ω-Ti (lower in r²SCAN than its usual form), bcc Mo and fcc Ir.", "Our list of phases has no other structure of this formula, so none was compared."], "structure": {"cell": {"a": 5.486, "c": 4.397}, "sites": [["Ti", "1a", 0, 0, 0], ["Mo", "1d", "1/3", "2/3", 0.5], ["Ir", "3j", 0.5, 0.5, 0], ["Ir", "3k", 0.831, 0.169, 0.5]], "relaxed_in": "r²SCAN", "before_relaxation": {"source": "a guess, made by putting other elements into another crystal's structure, and relaxing or resizing it with learned potentials", "space_group": "P-6m2", "cell": {"a": 5.495, "c": 4.398}, "sites": [["Ti", "1a", 0, 0, 0], ["Mo", "1d", "1/3", "2/3", 0.5], ["Ir", "3j", 0.5007, 0.4993, 0], ["Ir", "3k", 0.8325, 0.1675, 0.5]]}}, "values": {"formation_energy_eV_per_atom": -0.588, "energy_above_hull_meV_per_atom": 0, "cohesive_energy_eV_per_atom": 7.22, "band_gap_eV": 0.0, "states_at_fermi_level_per_eV_per_atom": 0.44, "unenhanced_sommerfeld_coefficient_mJ_per_K2_per_mol_of_atoms": 1.03, "density_g_per_cm3": 18.8, "volume_Å3_per_atom": 14.32, "magnetic_order": "none", "formation_energy_with_spin_orbit_eV_per_atom": -0.583, "band_gap_with_spin_orbit_eV": 0.0, "states_at_fermi_level_with_spin_orbit_per_eV_per_atom": 0.43, "dimensions_of_bonding": 3, "is_polar": false, "nearest_neighbours_Å": {"Ir–Ir": 2.7, "Mo–Ir": 2.71, "Ti–Ir": 2.72}, "neighbours": {"Ti": "12 Ir (6 at 2.72 and 6 at 2.74 Å) [anticuboctahedron]", "Mo": "12 Ir (6 at 2.71 and 6 at 2.74 Å) [anticuboctahedron]", "Ir1": "8 Ir (4 at 2.70 and 4 at 2.74 Å), 2 Mo at 2.71 Å and 2 Ti at 2.74 Å [anticuboctahedron]", "Ir2": "8 Ir (4 at 2.70, 2 at 2.71 and 2 at 2.78 Å), 2 Ti at 2.72 Å and 2 Mo at 2.74 Å [anticuboctahedron]"}, "shortest_distances_of_other_pairs_Å": {"Ti–Mo": 3.86}, "lowest_mixture_of_other_formulas": [{"formula": "MoIr3", "space_group": "P6_3/mmc", "share_of_atoms": 0.5, "formation_energy_eV_per_atom": -0.36, "structure_is_from": "the Materials Project"}, {"formula": "TiIr3", "space_group": "Pm-3m", "share_of_atoms": 0.5, "formation_energy_eV_per_atom": -0.782, "structure_is_from": "the Materials Project"}], "energy_above_that_mixture_meV_per_atom": -18}, "notes_on_the_results": {"notes": ["The relaxed crystal is itself among the listed phases, one built by analogy with a form of TiWIr₆.", "No lower state came from starting with parallel spins."]}, "run_times": {"relaxation_and_ground_state": ["The learned potential PET-MAD, first guess at the structure, which DFT may not use (8 atoms): 11 s on 4 vCPUs (Intel Xeon).", "r²SCAN single point, 5 runs (8 atoms): from 10 s (392 k-points, light settings) to 18 s (392 k-points, spin-polarised, light settings) on 4 vCPUs (AMD EPYC), summing to 75 s.", "r²SCAN relaxation (8 atoms, 441 k-points, 5 steps): 17 s on 4 vCPUs (AMD EPYC).", "r²SCAN single point with band energies (8 atoms, 441 k-points, bands at 166 k-points): 23 s on 4 vCPUs (AMD EPYC).", "r²SCAN single point with density of states (8 atoms, 189 k-points, 1,512-point k-mesh for the density of states): 17 s on 4 vCPUs (AMD EPYC).", "r²SCAN+SOC single point with density of states (8 atoms, 189 k-points, 1,512-point k-mesh for the density of states): 21 s on 16 vCPUs (AMD EPYC).", "Together these used 15 vCPU-minutes."]}}